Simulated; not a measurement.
{"formula": "LiCuZrS3", "space_group": "P2_1/m", "property": "refractive index and optical absorption", "method": {"name": "r²SCAN by independent particles, moved to HSE06's gap, without excitons, local fields, phonons or spin–orbit coupling", "program": "dft", "known_error": "In our tests on 54 crystals with direct gaps over 1.2 eV, it missed the refractive index measured below the gap by 3% on average, while Abbe numbers were about a quarter too high, and absorption near the edge was often only half the measured."}, "notes": ["The onsets share the error of HSE06's gap. In our tests on nine compounds of Cu with an early transition metal, HSE06 was usually too wide, by 0.3 eV on average, and in two such oxides of Ag it was within 0.25.", "Coordinates of k are in the reciprocal axes of the conventional cell.", "The remaining notes are on the crystal's structure and ground state.", "r²SCAN puts Cu's and Ag's filled d levels too high, so such a compound's gap is typically 0.6 to 1.1 eV too narrow, and can close."], "caution": "Some of these results are doubtful; see the notes after them.", "values": {"refractive_index_at_long_wavelengths": 2.99, "electronic_permittivity": 8.91, "refractive_index_at_589_nm": 3.4, "refractive_index_at_589_nm_by_polarisation": {"perpendicular to the bc plane": 3.07, "along b": 3.31, "along c": 3.79}, "birefringence_at_long_wavelengths": 0.445, "birefringence_at_589_nm": 0.722, "abbe_number": null, "onset_of_direct_absorption_at_1_per_μm_eV": 1.36, "onset_above_band_gap_eV": 0.23, "onset_of_direct_absorption_at_10_per_μm_eV": 2.39, "direct_absorption_at_589_nm_per_μm": 7.1, "efficiency_of_an_ideal_solar_cell_0.5_μm_thick_by_direct_absorption_percent": 25.2}, "structure": {"cell": {"a": 7.561, "b": 3.503, "c": 8.082, "beta": 102.99}, "sites": [["Li", "2e", 0.1395, 0.25, 0.1626], ["Cu", "2e", 0.5941, 0.25, 0.5902], ["Zr", "2e", 0.6873, 0.25, 0.2334], ["S", "2e", 0.1026, 0.25, 0.8506], ["S", "2e", 0.2551, 0.25, 0.507], ["S", "2e", 0.5741, 0.25, 0.8647]], "relaxed_in": "r²SCAN", "starting_structure": "a calculated one from the Alexandria database"}, "ground_state": {"method": "r²SCAN", "program": "dft", "energy_above_hull_meV_per_atom": 72, "magnetic_order": "none"}, "notes_on_the_results": {"notes": ["Every transition is moved up by 0.57 eV, which makes the least direct gap 1.34 eV, as in HSE06. The band gap in HSE06 is 1.13 eV, and without phonons nothing is absorbed between the two.", "The transition across r²SCAN's least direct gap, at a point near k = (0.01, 0, −0.32), is weak: its Kane energy 2|p|²/m is 0.29 eV, as a mean over polarisations. The first transition at that point whose mean Kane energy is 1 eV or more lies 1.91 eV higher.", "Some polarisation reaches 1 per μm at 1.34 eV, and at 1.77 eV all of them do, a spread of 0.43 eV. The first polarisation lies along b and the last at 51° from c, 90° apart.", "Up to 8 eV, the mean ε₂, smoothed by 0.1 eV, has peaks of 10 at 3.0 eV and 9.1 at 4.0 eV.", "Light of 589 nm lies above the direct gap, so the index there is the real part of a complex one, which we haven't tested and which can change fast with the wavelength. The mean index rises by 0.3252 from 656 to 486 nm, for an Abbe number of 7.4, which doesn't count, since the crystal absorbs at or near those wavelengths.", "Sunlight (AM1.5G) offers 43.4 mA/cm² above the band gap of 1.13 eV, of which a film 500 nm thick on a mirror, with no reflection at its front, absorbs 33.1 by direct transitions. With only the radiative loss of a perfect absorber with that gap, a film's efficiency would be 25.2%.", "The remaining notes are on the crystal's structure and ground state.", "Started from a learned potential's guess instead, DFT relaxes the crystal into another form, with space group P2_1/m and 18.09 Å³ per atom, which is 4 meV per atom lower.", "The crystal lies 72 meV per atom above another structure of this formula, one from our own calculations in space group P2_1/m too but with its atoms arranged differently."]}, "run_times": {"this_property": ["HSE06 single point with band energies (12 atoms, 80 k-points, bands at 3 k-points): 14 s on 16 vCPUs (AMD EPYC).", "r²SCAN single point with independent-particle optics (12 atoms, 150 k-points, 75-point k-mesh for the optics, 105 bands, k·p interpolation between the k-points): 2.0 min on 4 vCPUs (Intel Xeon).", "r²SCAN single point with independent-particle optics (12 atoms, 150 k-points, 1 k-point for the optics, 27 empty bands): 48 s on 4 vCPUs (Intel Xeon).", "Together these used 15 vCPU-minutes."]}}